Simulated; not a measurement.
{"material": "amorphous SiO₂/largely crystalline HfO₂ with an oxide layer of 75% Ca and 25% Ti", "family": "dipole layers between amorphous silica and largely crystalline hafnia", "design": {"dopant": "Ti", "codopant": "Ca", "share": 75}, "added_cations_1e14_per_cm2": {"Ca": 5.44, "Ti": 1.81}, "method": "Learned potentials made this structure. NEP89 quenched the two films, and PET-MAD relaxed them, and then, with every mass set to 25 u, melted the middle of the stack at 5000 K, held it at 3200 K for 4.5 ps, cooled it to 1400 K in 9 ps and then to 100 K, and relaxed it. r²SCAN at 500 eV (PAW, Γ point, dipole correction) then relaxed it for up to 12 steps, towards 0.12 eV/Å. Atoms tagged 0 stayed where the potentials put them, and those tagged 2 moved as one body. The undoped stacks' and crystalline oxides' values were calculated beforehand in the DFT code, with the same PAW files. A threshold shift is the vacuum step of a blank, which is the same stack with a layer of HfO₂, less this stack's.", "check_against_measurements": "This method missed its check: for six elements, differences between mean shifts were 0.32 V off, where 0.25 was allowed and predicting no change gives 0.44. That supports a large change's direction, and not its size. The other quantities are unchecked. No measured shift was compared for Ca. Measured with Ti alone, in other stacks: about +0.25 V for 1 nm of its oxide (Maeng et al., Applied Physics Letters 96, 082905, 2010).", "limits": "There is no silicon channel, gate metal or fixed charge, and the layer was put at the interface by hand. The potentials have no explicit long-range electrostatics. PET-MAD's energies favour large dipoles more than r²SCAN's do, so it probably exaggerates differences between layers. The slab's free faces can set its gap. The melt's height is fixed by an assumed volume for each oxide, which the added thickness mostly repeats.", "note": "This is one small glass. Its step scatters from glass to glass by 0.6 to 1.2 V, depending on the layer, so only the mean of many is a prediction. A state's shares are as the DFT code divides it among the atoms, and another division would give other shares.", "zero_of_the_shifts": "The blank only adds HfO₂ to HfO₂, which should shift nothing, yet its vacuum step lies 0.26 ± 0.05 V from that of the stack with no layer, for an unknown cause. So the zero of these shifts is unsure by about that much, and those from the blank were mostly more negative than the measured ones.", "threshold_shift_of_all_cells_V": {"mean": -0.563, "standard_error": 0.072, "cells": 128, "mean_from_the_stack_with_no_layer": -0.298}, "r2SCAN": {"vacuum_step_hafnia_less_silica_eV": -1.472, "slab_gap_eV": 2.585, "highest_filled_state_shares": {"Si": 0.0, "O": 0.93, "Hf": 0.01, "Ca": 0.01, "Ti": 0.04}, "lowest_empty_state_shares": {"Si": 0.02, "O": 0.21, "Hf": 0.0, "Ca": 0.01, "Ti": 0.76}, "threshold_shift_V": -0.93, "largest_force_left_eV_per_angstrom": 1.071, "dopants": {"Ca": {"effective_coordination_number": 4.74, "oxygen_bond_angstrom": 2.335, "share_of_its_oxygens_on_Si": 0.54, "share_of_its_oxygens_on_Hf": 0.5}, "Ti": {"effective_coordination_number": 3.81, "oxygen_bond_angstrom": 1.831, "share_of_its_oxygens_on_Si": 0.62, "share_of_its_oxygens_on_Hf": 0.12}}, "Si_O_Si_bridges": 41, "oxygens_on_one_Si": 14, "O_O_bonds": 0}, "structure_from_the_learned_potentials": {"cell_angstrom": [10.5, 10.5, 28.0], "elements": "Si O O O O O Si Si Si O O Si O O O O Si O Si O O Si Si O O O Si O O Si O O Si Si O Si O Si O O Si Si Si O O O O O Si O O O O O O O O O Si O O O Si O Si O Si O O O Si O Hf Hf Hf O O O O O O O O O O O O Hf Hf Hf O O Hf Hf Hf O Hf Hf O Hf Hf O O O O O Hf O O O Hf Hf O Hf O O O Hf O Hf O O O O O O O O Hf O O O O O O Hf Hf Hf O Hf O O O O Ca Ca O Ca Ca O O O Ca O Ca Ti O O O Ti O O", "tags": "111000101110100101011000000101000111100011001001010100101011011010010101222211222112211111121122212121211122111121112212211112222212212122211122111111111111111111", "positions_angstrom": [[7.311, 8.011, 11.018], [7.647, 6.326, 10.838], [4.831, 0.501, 9.884], [1.648, 9.165, 5.433], [3.771, 7.743, 5.055], [7.476, 1.032, 5.696], [3.195, 10.273, 13.146], [8.667, 5.42, 8.109], [2.593, 5.763, 12.722], [6.166, 10.05, 18.916], [6.24, 7.838, 12.167], [5.131, 8.196, 5.842], [9.528, 5.569, 12.88], [7.151, 5.95, 7.989], [3.136, 3.356, 6.998], [7.09, 1.329, 12.734], [9.757, 3.975, 6.087], [9.815, 5.233, 15.513], [4.71, 3.02, 6.97], [3.068, 2.38, 10.404], [1.897, 4.303, 9.19], [0.182, 9.459, 6.049], [2.316, 7.725, 5.751], [6.136, 0.165, 7.718], [9.752, 8.157, 5.712], [8.655, 4.036, 7.275], [6.038, 0.501, 6.158], [0.932, 8.642, 10.364], [9.465, 2.635, 5.281], [2.045, 3.649, 10.692], [4.958, 1.707, 6.032], [1.26, 6.576, 5.332], [10.224, 6.617, 5.896], [2.41, 8.261, 10.9], [2.423, 1.13, 13.471], [4.574, 2.108, 9.924], [10.462, 10.128, 12.457], [5.891, 5.716, 7.0], [1.317, 1.88, 8.3], [0.708, 3.971, 6.804], [6.282, 10.456, 9.324], [6.304, 0.494, 13.924], [0.189, 0.71, 8.458], [9.818, 6.382, 7.468], [7.304, 1.029, 10.094], [0.458, 9.828, 7.625], [9.933, 0.17, 5.333], [5.582, 2.801, 11.03], [9.016, 1.282, 6.049], [7.734, 4.93, 17.699], [6.062, 6.858, 5.826], [10.236, 0.345, 9.961], [9.345, 1.273, 7.67], [4.539, 5.926, 7.892], [3.436, 7.687, 9.731], [2.402, 7.455, 7.361], [8.826, 8.671, 11.16], [9.585, 5.311, 5.158], [10.224, 9.557, 10.99], [3.001, 4.666, 11.579], [4.741, 8.423, 7.413], [4.782, 0.129, 13.428], [10.499, 5.867, 14.169], [5.104, 2.772, 8.514], [7.044, 2.098, 11.308], [5.697, 9.625, 5.336], [1.774, 3.389, 7.869], [0.66, 3.372, 11.41], [5.662, 4.224, 6.4], [6.996, 9.626, 14.321], [3.788, 7.325, 8.168], [6.685, 8.935, 9.758], [4.518, 4.574, 22.505], [8.018, 9.827, 22.523], [6.267, 1.91, 21.408], [8.018, 0.795, 21.131], [2.736, 7.404, 19.285], [4.667, 7.606, 17.48], [6.269, 8.532, 22.893], [4.519, 3.321, 20.92], [8.021, 8.576, 20.938], [8.125, 7.498, 17.197], [0.884, 7.074, 17.316], [6.265, 5.722, 22.938], [6.264, 0.476, 22.944], [2.905, 9.175, 14.333], [4.83, 10.098, 16.728], [3.065, 6.2, 17.655], [4.317, 9.202, 18.459], [6.363, 6.39, 17.603], [6.547, 7.417, 19.308], [4.518, 0.794, 21.123], [9.578, 6.05, 17.424], [1.014, 2.968, 18.711], [4.517, 9.828, 22.52], [1.017, 0.795, 21.124], [1.017, 4.576, 22.511], [8.211, 3.301, 18.809], [4.52, 8.574, 20.937], [6.308, 0.937, 17.334], [8.016, 4.574, 22.509], [2.444, 4.371, 18.259], [2.767, 0.478, 22.941], [6.331, 2.393, 19.192], [2.324, 9.327, 17.601], [2.938, 6.836, 15.8], [2.769, 7.164, 21.418], [9.764, 3.282, 22.884], [9.722, 2.044, 19.318], [0.114, 9.716, 15.816], [4.297, 3.296, 18.801], [0.869, 8.538, 18.843], [9.77, 8.535, 22.894], [8.034, 8.919, 18.731], [10.057, 4.457, 18.524], [1.455, 5.225, 13.739], [8.018, 6.05, 21.125], [9.767, 1.913, 21.412], [3.864, 3.988, 15.487], [9.769, 7.165, 21.419], [2.769, 5.723, 22.938], [0.828, 1.935, 17.07], [9.927, 9.855, 18.629], [9.702, 7.305, 19.26], [2.752, 2.033, 19.344], [2.769, 3.283, 22.876], [1.013, 3.322, 20.927], [9.769, 0.478, 22.945], [2.768, 1.911, 21.407], [8.017, 3.322, 20.923], [6.177, 4.317, 13.692], [9.767, 5.723, 22.939], [1.019, 6.047, 21.124], [9.398, 1.497, 14.818], [1.018, 8.573, 20.937], [9.715, 0.804, 16.657], [1.018, 9.829, 22.519], [6.268, 7.165, 21.417], [6.266, 3.28, 22.878], [1.624, 8.393, 15.67], [4.85, 5.142, 18.18], [8.049, 2.26, 17.108], [4.519, 6.047, 21.12], [2.768, 8.535, 22.891], [0.344, 1.751, 13.017], [5.66, 5.508, 11.8], [0.217, 7.453, 14.445], [5.104, 8.386, 14.944], [9.173, 9.242, 14.085], [4.639, 2.139, 17.329], [6.172, 1.514, 15.19], [4.045, 6.107, 13.354], [3.625, 1.792, 15.412], [8.052, 3.375, 11.45], [7.844, 3.172, 14.93], [4.925, 5.098, 14.704], [9.374, 5.044, 9.522], [7.944, 10.201, 17.093], [2.095, 7.082, 11.958], [8.912, 4.987, 11.236], [5.954, 6.336, 15.623], [3.038, 9.529, 11.702]]}, "structure_after_r2SCAN": {"cell_angstrom": [10.5, 10.5, 28.0], "elements": "Si O O O O O Si Si Si O O Si O O O O Si O Si O O Si Si O O O Si O O Si O O Si Si O Si O Si O O Si Si Si O O O O O Si O O O O O O O O O Si O O O Si O Si O Si O O O Si O Hf Hf Hf O O O O O O O O O O O O Hf Hf Hf O O Hf Hf Hf O Hf Hf O Hf Hf O O O O O Hf O O O Hf Hf O Hf O O O Hf O Hf O O O O O O O O Hf O O O O O O Hf Hf Hf O Hf O O O O Ca Ca O Ca Ca O O O Ca O Ca Ti O O O Ti O O", "tags": "111000101110100101011000000101000111100011001001010100101011011010010101222211222112211111121122212121211122111121112212211112222212212122211122111111111111111111", "positions_angstrom": [[7.41, 7.993, 10.936], [7.798, 6.34, 10.749], [4.915, 0.528, 9.898], [1.648, 9.165, 5.433], [3.771, 7.743, 5.055], [7.476, 1.032, 5.696], [3.509, 10.501, 12.978], [8.667, 5.42, 8.109], [2.875, 5.844, 12.714], [6.752, 10.494, 18.692], [6.263, 7.741, 12.011], [5.131, 8.196, 5.842], [9.7, 5.768, 12.78], [7.151, 5.95, 7.989], [3.136, 3.356, 6.998], [7.452, 1.39, 12.636], [9.757, 3.975, 6.087], [10.079, 5.548, 15.394], [4.71, 3.02, 6.97], [3.154, 2.457, 10.446], [1.963, 4.342, 9.147], [0.182, 9.459, 6.049], [2.316, 7.725, 5.751], [6.136, 0.165, 7.718], [9.752, 8.157, 5.712], [8.655, 4.036, 7.275], [6.038, 0.501, 6.158], [1.022, 8.594, 10.469], [9.465, 2.635, 5.281], [2.152, 3.761, 10.66], [4.958, 1.707, 6.032], [1.26, 6.576, 5.332], [10.224, 6.617, 5.896], [2.566, 8.383, 10.922], [2.631, 1.229, 13.484], [4.646, 2.122, 9.942], [10.506, 10.142, 12.477], [5.891, 5.716, 7.0], [1.317, 1.88, 8.3], [0.708, 3.971, 6.804], [6.35, 10.481, 9.314], [6.51, 0.519, 13.718], [0.189, 0.71, 8.458], [9.818, 6.382, 7.468], [7.407, 1.067, 10.009], [0.458, 9.828, 7.625], [9.933, 0.17, 5.333], [5.717, 2.815, 10.99], [9.016, 1.282, 6.049], [8.146, 5.504, 17.717], [6.062, 6.858, 5.826], [10.326, 0.32, 9.975], [9.345, 1.273, 7.67], [4.539, 5.926, 7.892], [3.491, 7.741, 9.712], [2.402, 7.455, 7.361], [8.892, 8.68, 11.097], [9.585, 5.311, 5.158], [10.297, 9.539, 11.026], [3.121, 4.812, 11.463], [4.741, 8.423, 7.413], [5.08, 0.422, 12.954], [10.723, 6.126, 14.02], [5.104, 2.772, 8.514], [7.212, 2.145, 11.223], [5.697, 9.625, 5.336], [1.774, 3.389, 7.869], [0.749, 3.53, 11.362], [5.662, 4.224, 6.4], [7.07, 9.564, 14.042], [3.788, 7.325, 8.168], [6.763, 8.958, 9.72], [5.03, 5.09, 22.178], [8.53, 10.343, 22.196], [6.78, 2.426, 21.081], [8.53, 1.311, 20.804], [3.295, 7.977, 19.012], [5.186, 8.247, 16.954], [6.782, 9.048, 22.565], [5.031, 3.837, 20.593], [8.534, 9.092, 20.611], [8.526, 7.961, 16.817], [1.339, 7.426, 17.104], [6.778, 6.238, 22.611], [6.777, 0.992, 22.617], [3.43, 9.354, 14.139], [4.84, 11.167, 17.222], [3.497, 6.747, 17.376], [4.925, 9.547, 18.386], [6.755, 6.881, 17.203], [6.883, 7.966, 18.966], [5.03, 1.31, 20.796], [9.982, 6.486, 17.197], [1.547, 3.46, 18.387], [5.029, 10.344, 22.193], [1.53, 1.311, 20.797], [1.53, 5.092, 22.183], [8.724, 3.753, 18.498], [5.032, 9.09, 20.61], [6.71, 1.462, 17.135], [8.528, 5.09, 22.182], [2.94, 4.86, 17.825], [3.28, 0.994, 22.614], [6.788, 2.822, 18.901], [2.755, 9.568, 17.168], [3.301, 7.075, 15.484], [3.282, 7.68, 21.09], [10.276, 3.798, 22.556], [10.263, 2.495, 18.979], [0.545, 10.037, 15.712], [4.854, 3.88, 18.425], [1.335, 9.025, 18.5], [10.283, 9.05, 22.567], [8.483, 9.374, 18.413], [10.544, 4.882, 18.227], [1.631, 5.399, 13.631], [8.53, 6.566, 20.798], [10.279, 2.429, 21.085], [3.641, 3.815, 14.82], [10.281, 7.681, 21.091], [3.282, 6.239, 22.611], [1.401, 2.301, 16.803], [10.377, 10.342, 18.339], [10.144, 7.809, 18.942], [3.336, 2.579, 18.961], [3.281, 3.799, 22.549], [1.525, 3.838, 20.599], [10.281, 0.994, 22.618], [3.28, 2.427, 21.08], [8.529, 3.838, 20.596], [6.354, 4.126, 13.493], [10.28, 6.239, 22.611], [1.532, 6.563, 20.797], [9.786, 1.664, 14.636], [1.53, 9.089, 20.609], [10.183, 1.212, 16.524], [1.53, 10.345, 22.192], [6.781, 7.681, 21.09], [6.779, 3.796, 22.55], [2.003, 8.684, 15.385], [5.243, 5.816, 18.098], [8.552, 2.74, 16.808], [5.031, 6.563, 20.792], [3.28, 9.051, 22.563], [0.613, 1.77, 12.832], [5.826, 5.288, 11.643], [0.478, 7.71, 14.298], [5.356, 7.973, 14.143], [9.326, 9.497, 14.311], [5.543, 3.281, 16.69], [6.541, 1.467, 15.03], [4.398, 5.954, 13.287], [3.438, 1.858, 15.756], [8.174, 3.466, 11.323], [8.117, 3.159, 14.541], [5.112, 4.74, 14.632], [9.488, 5.017, 9.45], [8.35, 10.666, 16.783], [2.532, 7.299, 12.114], [9.115, 5.049, 11.177], [6.132, 6.171, 15.444], [3.14, 9.765, 11.557]]}, "run_times": ["melt and quench of 2 cells with the learned potential PET-MAD, 64 runs (162 atoms): 3,599 to 6,695 s each on 4 vCPUs (AMD EPYC, Intel Xeon).", "r²SCAN relaxation, 128 runs (162 atoms): 122 to 796 s each on 16 vCPUs (AMD EPYC, Intel Xeon).", "HSE06 single point, 4 runs (162 atoms): 448 to 781 s each on 16 vCPUs (AMD EPYC, Intel Xeon)."]}